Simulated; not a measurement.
{"formula": "KCuAm2S4", "space_group": "Cmcm", "property": "Bader charges", "method": {"name": "r²SCAN, with Bader's analysis of the density", "program": "our DFT code", "known_error": "In our tests on over 100 crystals, our DFT code's and VASP's mean charges of an element differed by 0.01 e in the median, and by about 0.3 e at most, in perchlorates, where our DFT code's match a calculation with all the electrons."}, "notes": ["Sites are numbered by element in the order of the structure's list, and are given only where an element's atoms differ by 0.05 e or more.", "A Bader charge is not an oxidation state: in a salt it's usually smaller, and in an alloy it also counts how the atoms share the space.", "Our own script averages the atoms' charges, and gives any maximum of the density on a bond between two like atoms of a non-metal or metalloid to those atoms.", "Electrons between the atoms, as in an electride, count as an atom's unless the density has a maximum there.", "The values leave out spin–orbit coupling.", "The remaining notes are on the crystal's structure and ground state.", "Nearly all the compounds of Am from which the hull is built are copies of like elements' compounds, so a missing competing phase is likelier than usual.", "A partly filled 5f shell has several states in r²SCAN, and a calculation can end in one that is up to 0.1 eV per atom above the lowest, with another gap and another ranking of the magnetic orders. In our tests against measurement, r²SCAN bound trivalent americium too weakly, by about 0.8 eV for each Am atom, and tetravalent by 0.4. So it can make americium divalent where it really isn't.", "The ground state's moments on americium are the spins alone, without the orbital moments that spin–orbit coupling brings. In trivalent americium, the usual kind, the orbital moment cancels the spin, so americium may really have no moment.", "r²SCAN puts the filled 5f levels of americium too high and the empty ones too low, which can close a gap, and then makes its magnetic order unreliable.", "r²SCAN can give a metal moments that are too large, or that the real one lacks, and can choose the wrong order."], "caution": "The crystal's structure or ground state is in some doubt; see the notes after the results.", "structure": {"cell": {"a": 4.029, "b": 13.709, "c": 13.821}, "sites": [["K", "4c", 0, 0.1054, 0.25], ["Cu", "4c", 0, 0.8353, 0.25], ["Am", "8f", 0, 0.3658, 0.0592], ["S", "4a", 0, 0, 0], ["S", "4c", 0, 0.4245, 0.25], ["S", "8f", 0, 0.2618, 0.6139]], "relaxed_in": "r²SCAN", "starting_structure": "a guess, made by putting other elements into another crystal's structure, with its cell estimated from like compounds, by learned potentials and a fit to DFT's volumes"}, "values": {"mean_charges_e": {"K": 0.83, "Cu": 0.5, "Am": 1.68, "S": -1.17}, "charges_of_unlike_sites_e": {"S1": -1.27, "S2": -1.1, "S3": -1.16}, "mean_basin_volumes_Å3": {"K": 20.9, "Cu": 13.4, "Am": 20.2, "S": 29.1}}, "ground_state": {"method": "r²SCAN", "program": "our DFT code", "energy_above_hull_meV_per_atom": 0, "magnetic_order": "ferromagnetic"}, "notes_on_the_results": {"notes": ["The remaining notes are on the crystal's structure and ground state.", "Spin–orbit coupling takes the ground state's density of states at the Fermi level from 0.60 to 0.82 per eV per atom. So large a change may come from a sharp peak, and is then unreliable."]}, "run_times": {"this_property": ["Our DFT code, r²SCAN single point with Bader charges (16 atoms, 240 k-points, spin-polarised): 2.1 min on 16 vCPUs (Intel Xeon)."]}}